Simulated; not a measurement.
{"formula": "Rb2MgZnCl6", "space_group": "R-3m", "property": "refractive index and optical absorption", "method": {"name": "r²SCAN+rVV10 by independent particles, moved to HSE06's gap, without excitons, local fields, phonons or spin–orbit coupling", "program": "dft", "known_error": "In our tests on 54 crystals with direct gaps over 1.2 eV, it missed the refractive index measured below the gap by 3% on average, while Abbe numbers were about a quarter too high, and absorption near the edge was often only half the measured."}, "notes": ["The onsets rest on HSE06's gap, which is too narrow in such halides, and leave out excitons, which lower a real edge and so take back part of that error. In our tests on five, that gap lay from 1.5 eV under the measured edge of absorption to 0.3 above it.", "The remaining notes are on the crystal's structure and ground state.", "The gap of a halide in r²SCAN+rVV10 is typically 25 to 35% too narrow, by our tests."], "values": {"refractive_index_at_long_wavelengths": 1.72, "electronic_permittivity": 2.94, "refractive_index_at_589_nm": 1.74, "birefringence_at_long_wavelengths": 0.005, "birefringence_at_589_nm": 0.005, "abbe_number": 47, "onset_of_direct_absorption_at_1_per_μm_eV": 5.47, "onset_above_band_gap_eV": 0.41, "onset_of_direct_absorption_at_10_per_μm_eV": 6.71, "direct_absorption_at_589_nm_per_μm": 0, "efficiency_of_an_ideal_solar_cell_0.5_μm_thick_by_direct_absorption_percent": 0.0}, "structure": {"cell": {"a": 6.994, "c": 35.041}, "sites": [["Rb", "6c", 0, 0, 0.1249], ["Rb", "6c", 0, 0, 0.2908], ["Mg", "3a", 0, 0, 0], ["Mg", "3b", 0, 0, 0.5], ["Zn", "6c", 0, 0, 0.4132], ["Cl", "18h", 0.1612, 0.8388, 0.4566], ["Cl", "18h", 0.1661, 0.8339, 0.6257]], "relaxed_in": "r²SCAN+rVV10", "starting_structure": "a calculated one from the Alexandria database"}, "ground_state": {"method": "r²SCAN+rVV10", "program": "dft", "energy_above_hull_meV_per_atom": 11, "magnetic_order": "none"}, "notes_on_the_results": {"notes": ["Every transition is moved up by 0.82 eV, which makes the least direct gap 5.07 eV, as in HSE06. That is also its band gap.", "The transition across r²SCAN+rVV10's least direct gap, at Γ, is forbidden or nearly so: its Kane energy 2|p|²/m is under 0.01 eV. The first transition at that point whose mean Kane energy is 1 eV or more lies 0.41 eV higher.", "Direct absorption that is under 1 per μm, but can still matter in a thick piece, begins at the least direct gap of 5.07 eV.", "Some polarisation reaches 1 per μm at 5.46 eV, and at 5.55 eV all of them do, a spread of 0.09 eV. By axis, it is first reached at 5.46 eV across c and 5.55 eV along c.", "Up to 12 eV, the mean ε₂, smoothed by 0.1 eV, has peaks of 0.66 at 7.1 eV and 4.7 at 9.9 eV."]}, "run_times": {"this_property": ["HSE06 single point with band energies (20 atoms, 16 k-points, bands at 2 k-points): 40 s on 16 vCPUs (Intel Xeon).", "r²SCAN+rVV10 single point with independent-particle optics (20 atoms, 32 k-points, 173 bands, k·p interpolation between the k-points): 92 s on 4 vCPUs (Intel Xeon).", "r²SCAN+rVV10 single point with independent-particle optics (20 atoms, 32 k-points, 1 k-point for the optics, 46 empty bands): 45 s on 4 vCPUs (Intel Xeon).", "Together these used 20 vCPU-minutes."]}}